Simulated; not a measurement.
{"formula": "Mn4N", "space_group": "Pm-3m", "property": "shifts of the vibrations at Γ with pressure", "method": {"name": "harmonic modes at Γ, from force constants by displacements in r²SCAN, in cells with 2% less and more volume, with the shape and atoms relaxed, in the same magnetic order", "program": "The DFT code, with our own scripts for the modes and their slopes", "known_error": "In our only test on a metal, Sb, the slope was nearly twice the measured one, while in 14 insulators without moments, half of 62 measured slopes, all under 10 cm⁻¹ per GPa, were met within 0.4."}, "notes": ["A Grüneisen parameter is −d ln ν/d ln V, and a slope is that times the frequency over the bulk modulus, both at zero pressure and 0 K.", "In our tests, two codes' Grüneisen parameters differed by up to 0.15 for lines above 170 cm⁻¹, and mostly by up to 0.4 for those from 90 to 150, and none under 90 was compared. For a line near 90 cm⁻¹ that pressure softens fast, they were −5.9 and −4.4.", "The k-points can move a metal's low modes far: in our tests a denser mesh raised one by half in one metal, and made a large imaginary one real in another.", "The remaining notes are on the crystal's structure and ground state.", "r²SCAN can give a metal moments that are too large, or that the real one lacks, and can choose the wrong order.", "r²SCAN's large moments on Mn made several metals' volumes over 5% too large in our tests."], "caution": "Some of these results are doubtful; see the notes after them.", "values": {"highest_mode_slope_cm-1_per_GPa": 7.6, "highest_mode_gruneisen_parameter": 1.64, "least_gruneisen_parameter_of_modes_from_50_cm-1": 0.36, "modes": [{"frequency_cm-1": 163, "symmetry": "T2u", "allowed_in": "neither Raman nor infrared", "gruneisen_parameter": 0.5, "slope_cm-1_per_GPa": 0.7, "kinetic_energy_and_motion": "Mn 100%"}, {"frequency_cm-1": 179, "symmetry": "T1u", "allowed_in": "infrared", "gruneisen_parameter": 1.3, "slope_cm-1_per_GPa": 1.8, "kinetic_energy_and_motion": "Mn 99%"}, {"frequency_cm-1": 230, "symmetry": "T1u", "allowed_in": "infrared", "gruneisen_parameter": 0.36, "slope_cm-1_per_GPa": 0.7, "kinetic_energy_and_motion": "Mn 87%"}, {"frequency_cm-1": 599, "symmetry": "T1u", "allowed_in": "infrared", "gruneisen_parameter": 1.64, "slope_cm-1_per_GPa": 7.6, "kinetic_energy_and_motion": "N 80%, Mn 20%; stretches Mn–N"}], "bulk_modulus_GPa": 129}, "structure": {"cell": {"a": 3.973}, "sites": [["Mn", "1a", 0, 0, 0], ["Mn", "3c", 0, 0.5, 0.5], ["N", "1b", 0.5, 0.5, 0.5]], "relaxed_in": "r²SCAN", "starting_structure": "a calculated one from the Materials Project"}, "ground_state": {"method": "r²SCAN", "program": "dft", "energy_above_hull_meV_per_atom": 0, "magnetic_order": "ferrimagnetic"}, "notes_on_the_results": {"notes": ["If it's really a metal, free electrons largely hide the infrared lines.", "A separate calculation of its harmonic spectrum, by frozen waves, found no imaginary mode at its own wavevectors.", "The remaining notes are on the crystal's structure and ground state.", "Learned potentials relaxed some other structures of this formula and put them higher, and DFT didn't calculate them, so one may still be lower."]}, "run_times": {"this_property": ["r²SCAN relaxation in a fixed cell, 3 runs (5 atoms, 1,372 k-points, spin-polarised, 1 step): 13 to 22 s each on 4 vCPUs, summing to 57 s.", "r²SCAN finite-difference Γ-point phonons with their ground state, 3 runs (5 atoms, 1,372 k-points, spin-polarised): 31 to 38 s each on 16 vCPUs (AMD EPYC), summing to 1.8 min.", "Together these used 32 vCPU-minutes."]}}